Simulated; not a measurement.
{"formula": "Hf2Cr4Zn3C3", "space_group": "C2/c", "property": "plasma frequency and Fermi velocity", "method": {"name": "r²SCAN", "program": "The DFT code and BoltzTraP2 26.3.1", "known_error": "In our tests on 28 metals, its plasma frequencies missed the measured ones by 13% in the median and were mostly too high, most of all in the magnets Fe and FeSn, at 1.7 and 2.6 times the measured."}, "notes": ["BoltzTraP2 interpolated the bands from 1469 irreducible k-points. The sums over the Fermi surface are at 300 K, without spin–orbit coupling. The plasma frequency is Drude's, unscreened. All electrons are taken to have one mean free path λ, which isn't calculated. Correlations that make electrons heavier are left out.", "These are the figures of the magnetic order that is given, and can change much with that order.", "The remaining notes are on the crystal's structure and ground state.", "r²SCAN puts the magnetic metals Cr, Fe and Co too low in energy beside many of their compounds, so one that has been made can seem unstable, most of all where that element is among its competing phases.", "r²SCAN can give a metal moments that are too large, or that the real one lacks, and can choose the wrong order."], "structure": {"cell": {"a": 8.967, "b": 5.172, "c": 13.234, "beta": 103.26}, "sites": [["Hf", "8f", 0.043, 0.0804, 0.8891], ["Cr", "8f", 0.1091, 0.4096, 0.076], ["Cr", "8f", 0.2278, 0.42, 0.4238], ["Zn", "4e", 0, 0.436, 0.25], ["Zn", "8f", 0.2413, 0.1565, 0.2516], ["C", "4c", 0.25, 0.25, 0], ["C", "8f", 0.0847, 0.2547, 0.5]], "relaxed_in": "r²SCAN", "starting_structure": "a calculated one from the Open Quantum Materials Database"}, "values": {"plasma_frequency_eV": 1.38, "rms_fermi_velocity_1e5_m_per_s": 1.44, "resistivity_times_mean_free_path_1e-16_ohm_m2": 42.3, "lowest_plasma_frequency_eV": 1.31, "highest_plasma_frequency_eV": 1.5, "resistivity_times_mean_free_path_along_best_axis_1e-16_ohm_m2": 38.6, "resistivity_times_mean_free_path_along_worst_axis_1e-16_ohm_m2": 47.0}, "ground_state": {"method": "r²SCAN", "program": "dft", "energy_above_hull_meV_per_atom": 68, "magnetic_order": "antiferromagnetic"}, "notes_on_the_results": {"notes": ["The plasma frequency is 1.50 eV at 4° from the normal to the bc plane, 1.32 along b and 1.31 at 4° from c, with a root mean square of 1.38. On their own k-mesh, these sums have 0.43 states per eV and atom at the Fermi level.", "The resistivity times λ is 38.6 × 10⁻¹⁶ Ω m² at 14° from the normal to the bc plane, 42.0 at 14° from c and 47.0 along b, with a harmonic mean of 42.3."]}, "run_times": {"this_property": ["r²SCAN single point with band energies, 9 runs (24 atoms, 300 k-points, spin-polarised): from 2.3 min (bands at 70 k-points) to 10 min (bands at 490 k-points) on 16 vCPUs, summing to 43 min.", "BoltzTraP2, band interpolation and Boltzmann transport, 4 runs (24 atoms, 16 bands): from 5 s (70 irreducible k-points) to 12 s (1,469 irreducible k-points) on 4 vCPUs (Intel Xeon), summing to 27 s.", "Together these used 12 vCPU-hours."]}}